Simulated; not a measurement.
{"formula": "Cu2SiTe3", "space_group": "Cc", "property": "point defect", "of": {"defect": "Si vacancy"}, "method": {"name": "r²SCAN+rVV10 supercell at one k-point, searched from several starting structures in PBEsol, corrected for its size, and set against HSE06's band edges", "program": "VASP 6.6.1, with our DFT code for the band edges and the permittivity, and pydefect 0.10.1 for the correction"}, "notes": ["At a charge of −2 or above, the vacancy's holes can bond the anions around it in many ways. So further starting structures brought those anions together, or moved one towards the empty site. The most promising new structures, if any, were also relaxed in r²SCAN+rVV10, and count where it finds them clearly lower. A still lower one isn't ruled out.", "Each charge's spin was chosen at a k-point that splits degenerate levels, and in PBEsol unless another came close there, so a higher one may be the true one.", "The remaining notes are on the crystal's structure and ground state.", "The ground state's two gaps alone don't show whether spin–orbit coupling has inverted the bands.", "r²SCAN+rVV10 puts Cu's and Ag's filled d levels too high, so such a compound's gap is typically 0.6 to 1.1 eV too narrow, and can close.", "With spin–orbit coupling a gap in r²SCAN+rVV10 is usually too narrow, unless the bands are inverted, so it needn't be nearer the real one than the gap without."], "caution": "Some of these results are doubtful; see the notes after them.", "values": {"host_band_gap_eV": 0.87, "stable_charges": null, "transition_levels": [{"charges": "-1/-2", "above_valence_band_eV": null, "below_conduction_band_eV": null}], "formation_energy_with_fermi_level_at_valence_band_top_eV": {"-1": null, "-2": null}, "formation_energy_with_fermi_level_in_mid_gap_eV": null, "growth_for_these_energies": {"favours_the_defect": "most", "chemical_potentials_from_elements_at_0_K_eV": {"Si": -0.02}, "in_equilibrium_with": ["the phases into which the crystal would decompose, in its place", "solid Cu₄Si from our own calculations", "solid Si₂Te₃ from our own calculations", "solid Cu₃SiTe₄ from Alexandria"]}, "unpaired_electrons": {"-2": 2}}, "structure": {"cell": {"a": 7.191, "b": 12.532, "c": 7.208, "beta": 108.97}, "sites": [["Cu", "4a", 0, 0.0851, 0], ["Cu", "4a", 0.0127, 0.2534, 0.5045], ["Si", "4a", 0.0219, 0.415, 0.0201], ["Te", "4a", 0.3799, 0.084, 0.1345], ["Te", "4a", 0.3858, 0.2481, 0.6329], ["Te", "4a", 0.391, 0.4151, 0.1265]], "relaxed_in": "r²SCAN+rVV10", "starting_structure": "a calculated one from the Materials Project"}, "ground_state": {"method": "r²SCAN+rVV10", "program": "our DFT code", "energy_above_hull_meV_per_atom": 21, "magnetic_order": "none"}, "notes_on_the_results": {"notes": ["Charges from +2 to −4 were calculated, in a supercell of 48 atoms whose images lie 11.0 Å apart. There, at one mean-value k-point, away from Γ, VASP relaxed 39 defect structures with PBEsol, and then, with r²SCAN+rVV10, the best at each charge that the defect held. A relaxation stops, often at its first step in the second functional, once it is predicted to gain under 4 meV more in the first or 8 meV in the second, and that gain is counted. One that runs out of steps may have up to 50 meV left. The size correction (after Kumagai and Oba) uses a static permittivity of 11.8 to 14.0 by axis, from our DFT code's perturbation theory with r²SCAN. That functional gives this crystal a direct gap of only 0.52 eV, so the permittivity is a rough one, from a coarse k-mesh that avoids the points of high symmetry.", "Aligned by the mean electrostatic potential, HSE06's valence-band top lies 0.38 eV below r²SCAN+rVV10's, and its conduction-band bottom 0.09 eV above r²SCAN+rVV10's, whose gap is 0.41 eV with the supercell's settings. These values leave out spin–orbit coupling, which narrows the ground state's gap by 0.15 eV. Unless it is said below, a deep level stays put while those edges move, so its depth changes by that edge's shift.", "The level (−1/−2) isn't given: a further hole may well be held like the one before it, but this method can't show how deeply. It isn't known whether the defect can turn positive. At a charge of −2 the hole has a wide orbital made of the band's own states, so that hole's energy is counted from the valence-band top, and moves with it from r²SCAN to HSE06. It isn't clear whether one of its orbitals shifts with a band edge from r²SCAN to HSE06, which leaves its formation energy unsettled.", "At a charge of −2, with two unpaired electrons, its 4 nearest Te (at first 2.51 to 2.63 Å away) move about 0.15 Å inwards.", "These energies put the crystal 21 meV per atom above its competing phases of other formulas, which is within the functional's error, so it is taken as level with them, which narrows the chemical potentials' range or fixes them.", "With the Fermi level at the conduction-band bottom, Cu on Si's site and a distant vacancy of Cu together cost 1.3 eV less, so there this vacancy may turn into such a pair. Whether a charge more positive than −1 is stable isn't known, since that turns on an energy that this method can't give.", "These numbers aren't settled, and are only for information. The charges that came out stable are 0, −1 and −2. With the Fermi level at the valence-band top, the formation energy came out at 1.82 eV or less at a charge of 0, 1.85 eV or less at −1 and 1.96 eV at −2. A bound isn't a run's energy, but that of the next charge with a weakly bound carrier added. In mid-gap the formation energy came out at 1.09 eV.", "With the Fermi level at the valence-band top, the formation energy is 2.93 eV at a charge of −3 and 3.88 eV at −4. By these runs those charges are never stable, and in a larger cell the defect may not keep them.", "The remaining notes are on the crystal's structure and ground state.", "Only estimates put some other structures of this formula higher, so one may still be lower. They rest on stored DFT results in our DFT code's r²SCAN, shifted by a fit to the scale of our DFT code's r²SCAN+rVV10. Only the shift depends on structures that a learned potential relaxed."], "on_the_method": {"known_error": "This sort of defect wasn't checked systematically, but donors' levels deeper than 0.1 eV were 0.4 eV from measured ones on average, and anion vacancies' 0.6 eV; formation energies were 0.5 eV off for Schottky and Frenkel pairs, nearly all in halides, and a like calculation of neutral oxygen vacancies was 0.8 eV off."}}, "run_times": {"this_property": ["Our DFT code, r²SCAN single point (12 atoms, 36 k-points): 15 s on 4 vCPUs (Intel Xeon 6975P-C).", "Our DFT code, r²SCAN single point (12 atoms, 135 k-points): 18 s on 16 vCPUs (AMD EPYC).", "Our DFT code, r²SCAN single point with band energies (12 atoms, 80 k-points, bands at 146 k-points): 3 s on one H100 GPU.", "Our DFT code, r²SCAN single point with band energies (12 atoms, 80 k-points, bands at 37 k-points): 42 s on 4 vCPUs (Intel Xeon Platinum 8488C).", "Our DFT code, r²SCAN single point with band energies (12 atoms, 80 k-points, bands at 15 k-points): 9 s on 16 vCPUs (AMD EPYC).", "Our DFT code, HSE06 single point with band energies (12 atoms, 60 k-points, bands at 4 k-points): 4.3 min on 16 vCPUs (AMD EPYC).", "Our DFT code, HSE06 single point (12 atoms, 60 k-points): 3.3 min on 16 vCPUs (AMD EPYC).", "Our DFT code, r²SCAN single point with band energies (12 atoms, 4×4×4 k-mesh, bands at 4 k-points): 17 s on 4 vCPUs (Intel Xeon 6975P-C).", "Our DFT code, r²SCAN DFPT permittivity and Born charges with their ground state (12 atoms, 3×3×3 k-mesh): 14 min on 4 vCPUs (Intel Xeon 6975P-C).", "Our DFT code, r²SCAN DFPT Γ-point phonons with their ground state (12 atoms, 3×3×3 k-mesh): 40 min on 16 vCPUs (Intel Xeon).", "pydefect, finite-size charge corrections, 29 runs: 2 to 3 s each on 4 vCPUs, summing to 63 s.", "Its runs, timed or not, include those on the perfect crystal, and any on an element, but not those behind its hull of competing phases."]}}